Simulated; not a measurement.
{"formula": "Sc2Rh4ZnAl", "space_group": "P4/mmm", "property": "electric field gradients and quadrupole couplings", "method": {"name": "r²SCAN", "program": "dft", "known_error": "In our tests on 74 crystals, 83 quadrupole couplings of various elements lay typically 10% from the measured ones, and within 25% four times in five, though small ones can be far off."}, "notes": ["The gradients are for atoms at rest. Vzz is the tensor's principal value of largest size. A coupling is the size of eQVzz/h, for the isotope's tabulated quadrupole moment Q (Stone, IAEA, INDC(NDS)-0833, 2021). A site's number counts its element's sites in the structure's order."], "caution": "Some of these results are doubtful; see the notes after them.", "values": {"sites": {"Sc1": {"Vzz_1e21_V_per_m2": 0.61, "asymmetry": 0.0, "isotope": "45Sc", "quadrupole_coupling_size_MHz": 3.22, "highest_NQR_line_MHz": 0.69}, "Sc2": {"Vzz_1e21_V_per_m2": -0.57, "asymmetry": 0.0, "isotope": "45Sc", "quadrupole_coupling_size_MHz": 3.06, "highest_NQR_line_MHz": 0.655}, "Rh": {"Vzz_1e21_V_per_m2": -0.67, "asymmetry": 0.59}, "Zn": {"Vzz_1e21_V_per_m2": 0.22, "asymmetry": 0.0, "isotope": "67Zn", "quadrupole_coupling_size_MHz": 0.65, "highest_NQR_line_MHz": 0.195}, "Al": {"Vzz_1e21_V_per_m2": -0.11, "asymmetry": 0.0, "Vzz_axis": "along c", "isotope": "27Al", "quadrupole_coupling_size_MHz": 0.395, "highest_NQR_line_MHz": 0.118}}}, "structure": {"cell": {"a": 4.368, "c": 6.197}, "sites": [["Sc", "1a", 0, 0, 0], ["Sc", "1d", 0.5, 0.5, 0.5], ["Rh", "4i", 0, 0.5, 0.2459], ["Zn", "1b", 0, 0, 0.5], ["Al", "1c", 0.5, 0.5, 0]], "relaxed_in": "r²SCAN", "starting_structure": "a calculated one from the Open Quantum Materials Database"}, "ground_state": {"method": "r²SCAN", "program": "dft", "energy_above_hull_meV_per_atom": 0, "magnetic_order": "none"}, "notes_on_the_results": {"notes": ["By Löwdin's projections, Al's p orbital along the axis of Vzz holds 0.80 electrons, and the two across it 0.78 each on average. These counts move charge from anions to cations, so they compare only between sites with like neighbours, and to about 0.03 electron. In our tests an imbalance of under 0.2 electron followed the gradient poorly.", "At Sc1, Sc2, Rh and Zn, a coarser mesh of k-points may change the gradient by up to a quarter, or by 0.04 × 10²¹ V/m² where it is small."]}, "run_times": {"this_property": ["r²SCAN single point with electric field gradients (8 atoms, 3,380 k-points): 12 s on 16 vCPUs (AMD EPYC).", "r²SCAN single point with electric field gradients (8 atoms, 1,694 k-points): 25 s on 4 vCPUs (AMD EPYC).", "r²SCAN single point (8 atoms, 720 k-points): 18 s on 4 vCPUs (AMD EPYC).", "Together these used 6.1 vCPU-minutes."]}}